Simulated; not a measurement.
{"formula": "SrLaPd4In2", "space_group": "P-6m2", "property": "surface energy and work function", "of": {"face": "(0 0 0 1)", "terminations": ["Pd, with In at 0.55 Å beneath it as cut", "Sr, with Pd at 1.93 Å beneath it as cut"]}, "method": {"name": "r²SCAN on a slab", "program": "dft", "known_error": "In our r²SCAN tests, work functions were 0.2 eV too low on average and up to 0.7 (37 faces of 16 crystals), and five elements' mean surface energies within 21% of measurement; compounds' are untested."}, "notes": ["The surface stress is rough: in our test on one face of a metal, it went from 0.8 to 1.9 N/m with the mesh and the thickness.", "The cut breaks 21.5 Sr–Pd (3.22 to 3.30 Å) and 16.1 Sr–In (3.65 Å) bonds per nm², for the two new faces together.", "The slab's two sides differ, so its energy and stress are their means, and any pair of numbers is in the order of the terminations.", "The slab is bare and stoichiometric. A learned potential (PET-OMat) chose its cut and starting positions, from which r²SCAN relaxed it, with its middle held. A reconstruction may have been missed, and no other thickness was tried."], "structure": {"cell": {"a": 4.639, "c": 9.778}, "sites": [["Sr", "1a", 0, 0, 0], ["La", "1d", "1/3", "2/3", 0.5], ["Pd", "2g", 0, 0, 0.3288], ["Pd", "2h", "1/3", "2/3", 0.1974], ["In", "2i", "2/3", "1/3", 0.2536]], "relaxed_in": "r²SCAN", "starting_structure": "a calculated one from the Open Quantum Materials Database", "slab": {"atoms": 16, "thickness_A": 19.6, "surface_cell": {"a": 4.64, "b": 4.64, "gamma": 120.0}}}, "values": {"mean_surface_energy_J_per_m2": 0.79, "work_function_eV": [4.25, 2.45], "mean_tensile_surface_stress_averaged_over_directions_N_per_m": 0.2, "outer_atoms_move_out_from_slab_middle_A": [{"Pd": -0.18}, {"Sr": -0.18}]}, "ground_state": {"method": "r²SCAN", "program": "dft", "energy_above_hull_meV_per_atom": 14, "magnetic_order": "none"}, "notes_on_the_results": {"notes": ["Another cut of this face gives 0.87 J/m²."]}, "run_times": {"this_property": ["The learned potential PET-OMat, first guess at the structure, which DFT may not use (8 atoms): 8 s on 4 vCPUs (Intel Xeon).", "The learned potential PET-OMat, screening and relaxations of candidate slabs, 3 runs (at most 112 atoms): from 48 s (1 face) to 2.4 min (12 faces) on 16 vCPUs, summing to 4.0 min.", "r²SCAN relaxation in a fixed cell, 6 runs (cell with vacuum): from 21 s (16 atoms, 64 k-points, 5 steps) to 3.8 min (48 atoms, 16 k-points, 5 steps) on 16 vCPUs, summing to 9.1 min.", "r²SCAN single point, 8 runs: from 15 s (16 atoms, 144 k-points, cell with vacuum) to 97 s (48 atoms, 36 k-points, cell with vacuum) on 16 vCPUs (AMD EPYC), summing to 6.7 min.", "r²SCAN single point, 3 runs (8 atoms): from 30 s (1,008 k-points) to 3.0 min (1,080 k-points) on 4 vCPUs (AMD EPYC), summing to 5.7 min.", "Together these used 5.7 vCPU-hours.", "These runs were for 6 cuts of its faces together."]}}